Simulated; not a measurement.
{"formula": "ScAlV2O6", "space_group": "P1", "property": "electric field gradients and quadrupole couplings", "method": {"name": "r²SCAN+U (U = 1 eV on V)", "program": "dft", "known_error": "In our tests on 74 crystals, none a known magnet or with a U, 83 quadrupole couplings lay typically 10% from the measured ones, but small ones can be far off, and in four salts with nearly degenerate d orbitals Fe's Mössbauer splittings were mostly 1.6 to 3 times too large."}, "notes": ["The gradients are for atoms at rest. Vzz is the tensor's principal value of largest size. A coupling is the size of eQVzz/h, for the isotope's tabulated quadrupole moment Q (Stone, IAEA, INDC(NDS)-0833, 2021). A site's number counts its element's sites in the structure's order.", "The gradients are those of the magnetic state, whose order, uneven filling of the orbitals or slight distortion can give a site a gradient or an asymmetry that the structure's symmetry forbids. Where it makes a site's atoms differ, the largest is given. An NQR line leaves out the hyperfine field of that order, which would split it.", "The remaining notes are on the crystal's structure and ground state.", "In our tests on oxides, the gap in r²SCAN with a U missed measured ones by 0.5 eV on average, and was about as often too wide as too narrow.", "r²SCAN+U can choose the wrong magnetic order, or give one to a crystal that really has none.", "With a U, an order of the d orbitals can distort a crystal far more than it really does."], "caution": "Some of these results are doubtful; see the notes after them.", "values": {"sites": {"Sc": {"Vzz_1e21_V_per_m2": 2.07, "asymmetry": 0.09, "isotope": "45Sc", "quadrupole_coupling_size_MHz": 11.0, "highest_NQR_line_MHz": 2.35}, "Al": {"Vzz_1e21_V_per_m2": 0.6, "asymmetry": 0.4, "Vzz_axis": "at 40° to its shortest bond (to O)", "isotope": "27Al", "quadrupole_coupling_size_MHz": 2.11, "highest_NQR_line_MHz": 0.614}, "V1": {"Vzz_1e21_V_per_m2": -8.27, "asymmetry": 0.33, "isotope": "51V", "quadrupole_coupling_size_MHz": 10.4, "highest_NQR_line_MHz": 2.2}, "V2": {"Vzz_1e21_V_per_m2": -6.95, "asymmetry": 0.71, "isotope": "51V", "quadrupole_coupling_size_MHz": 8.74, "highest_NQR_line_MHz": 1.77}, "O1": {"Vzz_1e21_V_per_m2": -3.28, "asymmetry": 0.54, "isotope": "17O", "quadrupole_coupling_size_MHz": 2.03, "highest_NQR_line_MHz": 0.58}, "O2": {"Vzz_1e21_V_per_m2": 2.95, "asymmetry": 0.62, "isotope": "17O", "quadrupole_coupling_size_MHz": 1.82, "highest_NQR_line_MHz": 0.514}, "O3": {"Vzz_1e21_V_per_m2": -3.62, "asymmetry": 0.6, "isotope": "17O", "quadrupole_coupling_size_MHz": 2.24, "highest_NQR_line_MHz": 0.634}, "O4": {"Vzz_1e21_V_per_m2": -3.48, "asymmetry": 0.67, "isotope": "17O", "quadrupole_coupling_size_MHz": 2.15, "highest_NQR_line_MHz": 0.602}, "O5": {"Vzz_1e21_V_per_m2": -3.41, "asymmetry": 0.44, "isotope": "17O", "quadrupole_coupling_size_MHz": 2.11, "highest_NQR_line_MHz": 0.611}, "O6": {"Vzz_1e21_V_per_m2": 3.28, "asymmetry": 0.96, "isotope": "17O", "quadrupole_coupling_size_MHz": 2.03, "highest_NQR_line_MHz": 0.541}}}, "structure": {"cell": {"a": 5.037, "b": 5.049, "c": 5.399, "alpha": 63.01, "beta": 62.3, "gamma": 60.69}, "sites": [["Sc", "1a", 0, 0, 0], ["Al", "1a", 0.5159, 0.5048, 0.4778], ["V", "1a", 0.2099, 0.1982, 0.3827], ["V", "1a", 0.718, 0.703, 0.8681], ["O", "1a", 0.1291, 0.4219, 0.6693], ["O", "1a", 0.3244, 0.9002, 0.1849], ["O", "1a", 0.4289, 0.7839, 0.6702], ["O", "1a", 0.5937, 0.3142, 0.1909], ["O", "1a", 0.7968, 0.1314, 0.6624], ["O", "1a", 0.8997, 0.5985, 0.1836]], "relaxed_in": "r²SCAN+U (U = 1 eV on V)", "starting_structure": "a calculated one from the Alexandria database"}, "ground_state": {"method": "r²SCAN+U", "program": "dft", "energy_above_hull_meV_per_atom": 51, "magnetic_order": "ferromagnetic"}, "notes_on_the_results": {"notes": ["By Löwdin's projections, Al's p orbital along the axis of Vzz holds 0.44 electrons, and the two across it 0.45 each on average. These counts move charge from anions to cations, so they compare only between sites with like neighbours, and to about 0.03 electron. In our tests an imbalance of under 0.2 electron followed the gradient poorly.", "Where the asymmetry is near 1, Vzz's sign and axis say little.", "The remaining notes are on the crystal's structure and ground state.", "The crystal's relaxation began in space group R3 with 10 atoms in the primitive cell, and didn't keep that symmetry.", "The electrons with a U may settle in several states, and this is the lowest that a search found in this cell."]}, "run_times": {"this_property": ["r²SCAN+U single point with electric field gradients (20 atoms, 256 k-points, spin-polarised): 2.2 min on 16 vCPUs (AMD EPYC).", "r²SCAN+U single point (20 atoms, 256 k-points, spin-polarised): 2.0 min on 16 vCPUs (AMD EPYC).", "Together these used 67 vCPU-minutes."]}}